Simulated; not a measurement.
{"formula": "Ca3Ni2Sn3", "space_group": "Cmcm", "property": "plasma frequency and Fermi velocity", "method": {"name": "r²SCAN", "program": "The DFT code and BoltzTraP2 26.3.1", "known_error": "In our tests on 28 metals, its plasma frequencies missed the measured ones by 13% in the median and were mostly too high, most of all in the magnets Fe and FeSn, at 1.7 and 2.6 times the measured."}, "notes": ["BoltzTraP2 interpolated the bands from 280 irreducible k-points. The sums over the Fermi surface are at 300 K, without spin–orbit coupling. The plasma frequency is Drude's, unscreened. All electrons are taken to have one mean free path λ, which isn't calculated. Correlations that make electrons heavier are left out."], "values": {"plasma_frequency_eV": 3.35, "rms_fermi_velocity_1e5_m_per_s": 3.79, "resistivity_times_mean_free_path_1e-16_ohm_m2": 18.6, "lowest_plasma_frequency_eV": 2.7, "highest_plasma_frequency_eV": 4.27, "resistivity_times_mean_free_path_along_best_axis_1e-16_ohm_m2": 12.2, "resistivity_times_mean_free_path_along_worst_axis_1e-16_ohm_m2": 26.1}, "structure": {"cell": {"a": 4.482, "b": 11.014, "c": 15.076}, "sites": [["Ca", "4c", 0, 0.1356, 0.25], ["Ca", "8f", 0, 0.4245, 0.1106], ["Ni", "8f", 0, 0.2871, 0.6004], ["Sn", "4c", 0, 0.8349, 0.25], ["Sn", "8f", 0, 0.1388, 0.0382]], "relaxed_in": "r²SCAN", "starting_structure": "a calculated one from the Alexandria database"}, "ground_state": {"method": "r²SCAN", "program": "dft", "energy_above_hull_meV_per_atom": 8, "magnetic_order": "none"}, "notes_on_the_results": {"notes": ["The plasma frequency is 4.27 eV along a, 2.83 along c and 2.70 along b, with a root mean square of 3.35. On their own k-mesh, these sums have 0.69 states per eV and atom at the Fermi level.", "The resistivity times λ is 12.2 × 10⁻¹⁶ Ω m² along a, 24.2 along c and 26.1 along b, with a harmonic mean of 18.6."]}, "run_times": {"this_property": ["r²SCAN single point with band energies, 5 runs (16 atoms, 180 k-points): from 21 s (bands at 60 k-points) to 67 s (bands at 320 k-points) on 16 vCPUs (AMD EPYC), summing to 3.9 min.", "BoltzTraP2, band interpolation and Boltzmann transport, 3 runs (16 atoms, 10 bands): from 2 s (60 irreducible k-points) to 4 s (280 irreducible k-points) on 4 vCPUs (Intel Xeon), summing to 9 s.", "Together these used 64 vCPU-minutes."]}}